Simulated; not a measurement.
{"formula": "Li2SeO4·H2O", "space_group": "P2_1", "property": "piezoelectric response", "method": {"name": "r²SCAN, from the Berry phases and stresses of strained cells, the Born charges and the vibrations at Γ, at 0 K", "program": "dft", "known_error": "In our tests of r²SCAN on three crystals like wurtzite, d₃₃ was 2 to 20% from the measured one, and a soft crystal's coefficients, or those whose electrons' and atoms' parts largely cancel, can be much further off."}, "notes": ["The H nuclei's zero-point motion is left out, and can change the response greatly where a hydrogen bond is short or a group of atoms turns easily.", "The coefficients are the independent ones of one domain, in Voigt's notation, with x along a and y in the plane of a and b. e is for a held strain, and d for a free crystal. Both change sign in the inverted crystal.", "The remaining notes are on the crystal's structure and ground state.", "The gap in r²SCAN is typically 20 to 30% too narrow, by our tests."], "structure": {"cell": {"a": 5.588, "b": 4.98, "c": 8.411, "beta": 107.28}, "sites": [["Li", "2a", 0.0607, 0, 0.3975], ["Li", "2a", 0.1843, 0.5114, 0.003], ["H", "2a", 0.4574, 0.8762, 0.3215], ["H", "2a", 0.5086, 0.115, 0.4509], ["Se", "2a", 0.2175, 0.012, 0.7924], ["O", "2a", 0.0542, 0.1336, 0.6107], ["O", "2a", 0.109, 0.1399, 0.9379], ["O", "2a", 0.1795, 0.6835, 0.7894], ["O", "2a", 0.4085, 0.9549, 0.4133], ["O", "2a", 0.4884, 0.5957, 0.1738]], "relaxed_in": "r²SCAN", "starting_structure": "a measured one from the Crystallography Open Database"}, "values": {"largest_longitudinal_e_C_per_m2": 0.76, "largest_longitudinal_d_pC_per_N": 15.9, "largest_shear_d_pC_per_N": 15.5, "size_of_hydrostatic_d_pC_per_N": null, "largest_longitudinal_g_mV_m_per_N": 232, "largest_thickness_coupling_k2_percent": null, "largest_shear_thickness_coupling_k2_percent": 8.1, "largest_clamped_film_e31f_C_per_m2": 0.45, "largest_harvesting_figure_GPa": 4.4, "e_C_per_m2": {"e14": -0.08, "e16": 0.01, "e21": -0.23, "e22": -0.76, "e23": -0.13, "e25": -0.03, "e34": 0.14, "e36": 0.0}, "d_pC_per_N": {"d14": -3.0, "d16": 0.4, "d21": -1.5, "d22": -15.9, "d23": 2.6, "d25": -1.0, "d34": 5.2, "d36": 0.8}, "elastic_constants_GPa": {"C11": 48.3, "C12": 12.5, "C13": 17.1, "C22": 49.1, "C23": 14.7, "C33": 51.4, "C44": 26.4, "C55": 15.2, "C66": 14.5, "C15": -2.7, "C25": 1.6, "C35": 1.7, "C46": -1.9}}, "ground_state": {"method": "r²SCAN", "program": "dft", "energy_above_hull_meV_per_atom": 2, "magnetic_order": "none"}, "notes_on_the_results": {"notes": ["The longitudinal e is largest in size along b, at −0.76 C/m². Of that, +0.19 comes from the electrons with the atoms held, and −0.95 from the atoms' shifts.", "The coupling k² of a plate's longitudinal thickness vibration is too unsure to count as a result, since a strain or a vibration is so soft that a small error in its stiffness would change it by more than a quarter. A shear thickness vibration's k² is up to 8.1%, with the normal along (x, y, z) = (−0.12, 0.84, 0.53). Its motion is along (x, y, z) = (−0.13, −0.57, 0.81), with an e of 0.29 C/m² in size and a stiffness at zero field of 19.1 GPa. The static permittivity along that normal is 5.8.", "In a film that its substrate holds in the plane, the transverse coefficient e₃₁,f, which is the charge on its faces for a stretch in the plane, is up to 0.45 C/m² in size, with the film's normal along (x, y, z) = (−0.21, 0.59, 0.78). With that normal, e₃₁,f is −0.45 C/m² for a stretch along (x, y, z) = (0.06, 0.81, −0.59), against −0.13 for one across that. Of the −0.45, +0.16 comes from the electrons with the atoms held, and −0.61 from the atoms' shifts. The harvesting figure e₃₁,f²/ε is up to 4.4 GPa, with the normal along (x, y, z) = (−0.20, 0.56, 0.80), where the film's relative permittivity is 5.1.", "In size, the largest longitudinal d is 15.9 pC/N, along b. The largest voltage coefficient g of a plate with electrodes on its faces, which is d over the free crystal's permittivity, both along its normal, is 232 mV m/N, along b. The largest shear coefficient of any cut is 15.5 pC/N in size, with the field along (x, y, z) = (−0.11, 0.84, 0.53), and the shear in a plane that contains the field. The hydrostatic coefficient is too unsure to count as a result, since a small error in the forces would change it by more than a quarter. The least principal strain coefficient for a field along the polar axis is too unsure to count as a result, since a small error in the forces would change it by more than a quarter. The smaller entries of d are as uncertain, though the largest is firm.", "Those oversensitive figures came out as follows: the longitudinal k² 17.4%, the hydrostatic coefficient 14.8 pC/N and the least principal strain coefficient −2.7 pC/N."]}, "run_times": {"this_property": ["r²SCAN DFPT Γ-point phonons, permittivity and Born charges with their ground state (20 atoms, 48 k-points, further k-points of its own for the field's response): 46 s on 16 vCPUs (AMD EPYC).", "r²SCAN single point with Berry-phase polarisation, 5 runs (20 atoms, 75 k-points): 14 to 19 s each on 4 vCPUs (AMD EPYC), summing to 83 s.", "r²SCAN single point with Berry-phase polarisation, 4 runs (20 atoms, 75 k-points): 8 to 9 s each on 16 vCPUs (AMD EPYC), summing to 35 s.", "Together these used 27 vCPU-minutes."]}}